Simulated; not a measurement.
{"material": "amorphous Ta₆₈Hf₃₂ oxide", "nominal_atomic_percent": {"Hf": 9.58, "O": 70.06, "Ta": 20.36}, "how_its_cells_were_made": "The learned potential PET-MAD-S 1.6 cooled 6 melts of about 98 atoms (starting temperature 4300 to 4500 K) at 95 to 99 K/ps, with its pressure corrected to DFT's, to 45% of their starting temperature, and then to 300 K in a few ps. VASP, in r²SCAN+rVV10 without spin, then relaxed each glass's atoms and volume at 0 K. Springs kept the hot anions from pairing. So fast a quench leaves more disorder than a real glass has, and the composition may really crystallise or unmix.", "cell": "Number 5 of 6. One cell's values scatter about the glass's.", "atoms_in_the_cell": {"Hf": 9, "O": 68, "Ta": 20}, "structure": {"method": "A learned potential's quench, last relaxed in r²SCAN+rVV10 by our DFT code.", "cubic_cell_side_angstrom": 11.085, "positions_angstrom": {"Hf": [[5.3, 3.3, 2.6], [10.77, 5.38, 2.52], [9.82, 10.96, 6.78], [0.29, 8.27, 5.12], [7.35, 8.61, 5.67], [7.5, 10.39, 9.01], [3.9, 5.26, 7.76], [8.36, 2.67, 4.17], [9.98, 2.28, 9.25]], "O": [[9.14, 5.32, 1.36], [7.16, 7.62, 7.51], [9.55, 4.25, 3.79], [3.3, 3.54, 1.92], [0.95, 3.86, 3.13], [0.44, 7.42, 6.98], [8.24, 8.73, 9.69], [11.05, 3.95, 8.76], [10.96, 7.29, 1.81], [3.12, 6.31, 0.95], [5.8, 4.72, 8.4], [7.43, 6.02, 10.2], [8.08, 3.88, 5.75], [4.27, 7.13, 8.54], [5.4, 4.93, 1.36], [1.42, 6.63, 9.28], [7.43, 3.57, 2.33], [10.93, 9.61, 3.46], [10.92, 4.59, 6.22], [6.36, 2.38, 4.34], [10.19, 7.01, 9.29], [4.51, 6.17, 3.55], [10.53, 6.53, 4.35], [2.3, 2.46, 8.01], [3.93, 6.25, 6.06], [10.76, 1.8, 7.2], [3.25, 0.32, 10.76], [6.77, 6.92, 1.69], [4.8, 10.69, 1.58], [5.46, 8.53, 5.19], [4.0, 2.69, 4.11], [9.27, 0.92, 4.93], [4.08, 8.48, 2.76], [9.46, 9.33, 5.39], [2.15, 0.97, 2.46], [0.76, 10.33, 5.87], [5.72, 1.87, 1.35], [7.3, 0.61, 10.84], [9.46, 2.33, 0.14], [7.5, 9.72, 3.86], [4.16, 0.7, 6.2], [2.26, 2.81, 10.58], [2.38, 10.97, 8.08], [1.78, 9.5, 1.5], [0.78, 4.9, 0.77], [0.4, 0.95, 9.85], [8.46, 1.19, 2.6], [5.58, 10.39, 9.55], [8.36, 3.29, 8.7], [4.73, 7.97, 0.1], [9.24, 5.92, 7.42], [7.98, 6.76, 5.1], [3.13, 8.8, 6.44], [6.36, 2.03, 7.36], [7.1, 3.54, 10.91], [1.9, 4.9, 7.35], [10.66, 9.68, 8.05], [1.62, 2.26, 5.24], [4.26, 3.62, 6.55], [8.97, 0.62, 8.6], [2.28, 8.84, 9.74], [3.14, 10.45, 4.28], [10.87, 9.18, 10.71], [3.37, 5.17, 9.85], [2.0, 7.77, 4.32], [7.75, 10.2, 7.02], [9.31, 10.0, 1.69], [5.12, 2.08, 9.82]], "Ta": [[7.84, 2.0, 0.94], [2.63, 10.5, 6.25], [3.87, 7.57, 4.81], [9.18, 5.39, 5.47], [2.49, 4.43, 0.37], [1.02, 3.1, 6.82], [9.1, 10.49, 3.56], [2.23, 2.56, 3.4], [8.24, 7.04, 8.86], [3.22, 10.25, 2.45], [5.15, 2.2, 5.91], [6.52, 3.16, 8.96], [3.34, 7.27, 10.09], [5.13, 0.49, 10.93], [0.49, 8.49, 9.15], [0.18, 5.74, 7.99], [11.0, 9.06, 1.53], [2.14, 1.19, 9.48], [4.81, 6.93, 1.79], [7.37, 5.29, 0.88]]}}, "density": {"method": "The volume that VASP's r²SCAN+rVV10 gave after the learned potential's quench.", "known_error": "It was 4% from the measured density (root mean square) in 45 oxide glasses and dense films.", "g_per_cm3": 7.7}, "thermal_conductivity": {"method": "Calculated by the harmonic theory of Allen and Feldman, in r²SCAN+rVV10 without spin, by our plane-wave PAW DFT code. That relaxed the cell's atoms again at its volume, to 0.003 eV/Å, and found its force constants by perturbation theory, at 500 eV and Γ. They were interpolated to 4×4×4 wavevectors, with the long-ranged forces of the Born charges. A mode's diffusivity sums its couplings to the others by the heat flux, and we gave that sum's delta function a Gaussian's standard deviation of 1.1 meV, which is four spacings of the lower half of the modes. The modes have Bose–Einstein statistics, and the structure is frozen at every temperature. Anharmonicity, the long free paths of sound waves, any electrons' heat and a film's interfaces are left out.", "known_error": "It usually reads low, and it failed its check on films. For about 55 bulk oxide glasses at room temperature, it gave a median 0.8 of the measured value, and 0.65 to 1.1 for eight in ten. About a quarter of those were measured as diffusivities, which we multiplied by our own heat capacities. For 19 oxide and nitride films the median was 0.8 too, but that range was 0.5 to 1.6, and it predicted the changes between one laboratory's films no better than assuming none. In–Zn and In–Ga–Zn oxides read 0.45 to 0.75, and no oxide of Hf or Zr could be checked. Other temperatures are nearly unchecked, and the cold values can be much lower still, as Si₃N₄'s was at 100 K.", "at_300_k_w_per_m_k": 0.681, "along_x_y_and_z_at_300_k_w_per_m_k": [0.627, 0.678, 0.738], "by_temperature_w_per_m_k": {"100 K": 0.356, "150 K": 0.477, "200 K": 0.565, "250 K": 0.631, "300 K": 0.681, "400 K": 0.747, "500 K": 0.786, "600 K": 0.81}}, "dielectric_response": {"method": "Perturbation theory in r²SCAN+rVV10 by our DFT code, on a shifted 2×2×2 mesh, with the ions' part from the harmonic modes at Γ. One soft mode can dominate that part in a cell.", "known_error": "These weren't themselves checked against measurements. In 356 oxide cells both constants were a median 2% above those of a method in VASP, whose static constant erred by about 25% against measured oxides. That one was 1.6 to 1.8 times too high for five of nine films with much La or Zr, and only 0.4 to 0.6 of the four highest measured constants, those of Nb₂O₅, SrTa₂O₆, LaLuO₃ and a bismuth borate.", "electronic_dielectric_constant": 4.06, "static_dielectric_constant": 14.9, "mean_born_charges_e": {"Hf": 5.34, "O": -2.39, "Ta": 5.74}}, "run_times": ["r²SCAN+rVV10 relaxation, perturbation theory with a field and Allen–Feldman sums in our DFT code (97 atoms): 654 s on 16 vCPUs (AMD EPYC)."]}